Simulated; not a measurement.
{"step": "Hf(N(CH3)2)2(NH2)(Cp)* → Hf(N(CH3)2)(NH2)(Cp)* + N(CH3)2*", "abbreviations": {"Cp": "cyclopentadienyl, C5H5"}, "face": "HfN(100)", "about": "Part of a network of reactions for the thermal atomic layer deposition of HfN on itself. The slab was cut from the crystal at rev-vdW-DF2's lattice (a = 4.529 Å), and is 6.9 Å thick, with its lowest 50% of atoms held and Hf and N outermost. In rev-vdW-DF2 it had the lowest surface energy of 6 endings with the film's own formula, of 6 low-index faces that aren't polar, each in its smallest cell. In rev-vdW-DF2's tests of this slab with Cl, CO and an adatom, a finer k-mesh than the energies' moved an energy of adsorption by up to 0.02 eV (1.1%), a wider cell (where the site was the same) by 0.01 eV (0.6%), and more held layers by 0.07 eV (3.0%), where the percentages are of those energies' mean size. Its low work function can bring the program's warning of density in the vacuum, but 7.5 Å more vacuum moved the energies of NH₃, NH₂ and Br by at most 0.001 eV (0.1% of their binding). Vibrations are taken on a rigid slab, so by the reduced mass the stretch of a bond to one of its N, other than H's, can be a quarter or more too low.", "method": "Plane-wave PAW DFT in our DFT code. rev-vdW-DF2 made the structures and vibrations, from starts that learned potentials proposed, and r²SCAN+rVV10, optB88-vdW and RPBE are single points on those structures. optB88-vdW is close kin to rev-vdW-DF2, so their agreement shows little, and RPBE has no dispersion, so it binds large fragments too weakly. A star marks what is adsorbed. Each fragment is alone in its cell on a clean face, where a film that grows is crowded and rough. Energies are electronic, with no zero-point energy unless they say so. The slab is Hf60N60, with its lowest 60 atoms held, in a cell of 1.54 nm² by 25 Å, with a dipole correction. Its k-mesh is 2×2 shifted for structures and 3×3 shifted for energies, which are extrapolated from a Gaussian smearing of 0.2 eV. Each energy had a search for lower electronic states. rev-vdW-DF2's also tested for a magnet, and the other methods have spin only where it found one. Wavenumbers are with the slab held still, so by the reduced mass the stretch of a bond to one of its atoms is too low, by up to about half where that atom is much the lighter. Reactants and products are each at their lowest found, and apart, from runs that aren't among those timed here. Atoms count as bonded within 1.22 times the sum of their covalent radii plus 0.1 Å, and hollows of different stacking aren't told apart.", "search": "The learned potential PET-MAD began 18 scans and 40 guesses with the bonds half made, and refined the lowest, which it also tried at 24 other places. Another learned potential climbed from 32 copies of the lowest tops. DFT tried 3 of the lowest paths, and a lower one may exist. Moves between sites and conformers are taken to be faster than the step. One calculator jumped between all these structures, which is the likely cause of any warning on its trajectory's energy.", "known_errors": ["Against 15 barriers of small molecules on Ru, Rh, Ir and NiAl, derived from measurements (three are those of functionals that match molecular beams, one of them RPBE), the mean absolute error was 0.41 eV (46% of the mean size) in rev-vdW-DF2, 0.50 (55%) in r²SCAN+rVV10, 0.35 (39%) in optB88-vdW and 0.16 (18%) in RPBE. On average rev-vdW-DF2 put the 7 from the gas 0.56 eV (77%) too low, the 5 splittings on the surface 0.29 eV (31%) too low and the 3 recombinations 0.28 eV (22%) too high. In rev-vdW-DF2, 29 differences between them of over 0.2 eV (0.87 on average) were 58% off, and 86% had the right sign. So rev-vdW-DF2 missed our pass mark (0.2 eV and 25%, with differences under 50% off and 85% right in sign). RPBE met it. Trends between faces are barely tested. No measured case had a halogen, a precursor or a large ligand, or was on Mo or a silicide.", "In all 26 whole reactions that were checked against tabulated enthalpies (of metal halides, carbonyls and RuO₄), all four methods put the way from the gaseous precursor to the film too far uphill, by a mean 1.6 to 1.9 eV a molecule (47% to 57% of the mean size). Their spread doesn't show this error, and how it's shared among the steps is unknown.", "A random 162 steps were searched again on PET-MAD alone, about three times as hard and from another seed. In rev-vdW-DF2 its top was over 0.1 eV lower (about 14% of a typical barrier) in 24, and that much higher in 11. Only 10 of the lower ones were converged saddles that lead to the products, and those were at most 0.5 eV lower.", "As a test of the program alone, VASP made r²SCAN+rVV10 single points on the same structures for 1099 steps of smaller fragments without spin. Its barriers differed from our DFT code's by a mean 0.004 eV (0.6% of their mean size), and by at most 0.03."], "outcome": "The top is a saddle that was converged on DFT's forces, with a negative curvature along its mode. DFT relaxations from its two sides gave the structures before and after it. Those could stop at 0.05 eV/Å, so either may be a shelf and no true minimum.", "top_above_the_reactants_eV": {"rev-vdW-DF2": 0.54, "r²SCAN+rVV10": 0.62, "optB88-vdW": 0.55, "RPBE": 0.51, "range": "0.11 eV, 20% of their mean size (0.08 eV without RPBE)"}, "reaction_energy_eV": {"rev-vdW-DF2": -0.2, "r²SCAN+rVV10": -0.13, "optB88-vdW": -0.19, "RPBE": -0.73, "range": "0.60 eV, 192% of their mean size (0.07 eV without RPBE)", "signs": "agree"}, "rates": {"about": "By transition-state theory, at kT/h over the highest in free energy of the top and the two sides, with no tunnelling, diffusion or count of equivalent paths. Where two fragments meet, a constant is per site, and is to be multiplied by both coverages. The adsorbate's atoms vibrate harmonically on a rigid slab, with imaginary modes and those under 50 cm⁻¹ raised to that, which understates the entropy of what is loosely bound.", "°C": [200, 300, 400], "forward": {"rev-vdW-DF2_zero_point_change_to_the_top_eV": -0.08, "rev-vdW-DF2_prefactor_over_the_top_at_300_°C_per_s": "1.9e+13", "log10_rate_constant_per_s": {"rev-vdW-DF2": [8.2, 9.2, 9.8], "r²SCAN+rVV10": [7.5, 8.5, 9.3], "optB88-vdW": [8.1, 9.1, 9.8], "RPBE": [8.6, 9.4, 10.1], "range": [1.1, 0.9, 0.8], "range_without_RPBE": [0.7, 0.7, 0.5]}}, "backward": {"rev-vdW-DF2_zero_point_change_to_the_top_eV": 0.04, "rev-vdW-DF2_prefactor_over_the_top_at_300_°C_per_s": "4.0e+10", "log10_rate_constant_per_s": {"rev-vdW-DF2": [2.4, 3.8, 4.7], "r²SCAN+rVV10": [2.3, 3.7, 4.7], "optB88-vdW": [2.3, 3.7, 4.7], "RPBE": [-3.0, -0.6, 1.0], "range": [5.4, 4.4, 3.7], "range_without_RPBE": [0.1, 0.1, 0.0]}}}, "in_rev-vdW-DF2": {"apart": {"Hf(N(CH3)2)2(NH2)(Cp)*": "Hf to 4 Hf and 1 N; N to 1 Hf (×3)", "Hf(N(CH3)2)(NH2)(Cp)*": "Hf to 4 Hf and 1 N; N to 1 Hf (×2)", "N(CH3)2*": "N to 1 Hf"}, "along_the_path": {"before": {"eV_against_the_top_on_the_structures_mesh": -0.52, "parting_Hf1–N6_Å": 2.44, "bonded": "Hf to 4 Hf and 1 N; N to 1 Hf (×3)"}, "top": {"eV_against_the_top_on_the_structures_mesh": 0.0, "parting_Hf1–N6_Å": 3.58, "bonded": "Hf to 4 Hf and 1 N; N to 1 Hf (×3)"}, "after": {"eV_against_the_top_on_the_structures_mesh": -0.9, "parting_Hf1–N6_Å": 5.1, "bonded": "Hf to 4 Hf and 1 N; N to 1 Hf (×3)"}}, "at_the_top": {"bonds_to_the_slab_Å": {"Hf1–N(s)": [2.26], "Hf1–Hf(s)": [3.13, 3.14, 3.33, 3.35], "N6–Hf(s)": [2.27], "N15–Hf(s)": [2.29], "N30–Hf(s)": [2.26]}, "own_bonds_Å": {"C2–N6": 1.45, "N6–C7": 1.45, "Hf1–N15": 2.25, "C11–N15": 1.47, "N15–C16": 1.47, "Hf1–C20": 2.47, "Hf1–C22": 2.53, "C20–C22": 1.43, "Hf1–C24": 2.57, "C22–C24": 1.42, "Hf1–C26": 2.54, "C24–C26": 1.42, "Hf1–C28": 2.48, "C20–C28": 1.42, "C26–C28": 1.42, "Hf1–N30": 2.25}, "bader_charge_e": -0.96, "bader_charges_e": {"Hf1": 1.73, "C2": 0.34, "N6": -1.14, "C7": 0.32, "C11": 0.3, "N15": -1.2, "C16": 0.3, "C20": -0.18, "C22": -0.2, "C24": -0.13, "C26": -0.16, "C28": -0.16, "N30": -1.32}, "work_function_eV": {"clean": 2.87, "with_it": 2.69}, "d_band_centre_of_the_bonded_atoms_when_clean_eV": 1.44, "largest_move_of_a_slab_atom_Å": 0.27, "wavenumbers_cm-1": "113i 40 64 72 80 94 103 125 128 143 160 188 206 227 235 241 261 265 270 275 285 292 319 348 366 399 430 434 466 471 494 592 596 605 684 743 749 765 816 830 843 877 900 912 993 1006 1016 1017 1047 1051 1059 1061 1086 1096 1109 1115 1120 1180 1197 1242 1351 1356 1359 1365 1385 1387 1396 1416 1418 1419 1425 1428 1431 1446 1453 1463 1509 2733 2747 2749 2781 2821 2859 2875 2895 2902 2952 3005 3020 3104 3130 3148 3166 3173 3359 3425", "structure_Å": "Hf1 0.00 0.00 2.29; C2 -2.33 -3.73 2.73; H3 -1.44 -4.24 2.30; H4 -3.18 -4.44 2.64; H5 -2.13 -3.62 3.82; N6 -2.59 -2.46 2.07; C7 -3.70 -1.84 2.77; H8 -4.59 -2.51 2.84; H9 -4.03 -0.92 2.25; H10 -3.47 -1.57 3.83; C11 2.46 2.09 2.69; H12 3.04 1.20 2.40; H13 2.94 3.00 2.25; H14 2.54 2.22 3.79; N15 1.06 1.99 2.26; C16 0.35 3.11 2.89; H17 0.89 4.07 2.68; H18 0.31 3.01 3.99; H19 -0.66 3.22 2.49; C20 0.46 -2.15 3.42; H21 0.28 -3.07 2.88; C22 1.71 -1.45 3.46; H23 2.64 -1.77 3.00; C24 1.54 -0.33 4.32; H25 2.31 0.38 4.59; C26 0.21 -0.32 4.80; H27 -0.22 0.41 5.49; C28 -0.46 -1.45 4.25; H29 -1.49 -1.72 4.44; N30 -2.02 0.99 2.30; H31 -2.72 0.41 2.76; H32 -2.05 1.88 2.80; Hf(s) 0.93 1.88 -0.03; Hf(s) 1.70 -1.27 -0.03; Hf(s) -2.20 1.11 0.05; Hf(s) -1.51 -2.06 0.12; N(s) -0.29 -0.07 0.05"}}, "notes": ["Whatever has over nine atoms other than H is in a wider cell than the rest. Each energy is taken against its own cell's clean slab."], "run_times": ["a search for a fragment's poses with the learned potential PET-MAD (152 atoms): 1,503 s on 16 vCPUs (Intel Xeon).", "a search for a step's saddles with the learned potential PET-MAD (152 atoms): 2,642 s on 16 vCPUs (AMD EPYC).", "rev-vdW-DF2 search for a saddle and its ends in our DFT code, with the learned potential PET-MAD choosing the steps, 2 runs (152 atoms): 1,964 to 2,918 s each on 16 vCPUs (Intel Xeon).", "rev-vdW-DF2 relaxation of a slab in our DFT code (120 atoms): 125 s on 16 vCPUs (AMD EPYC).", "a run of our DFT code that needed more memory, 2 runs (120 to 152 atoms): 385 to 1,107 s each on 16 vCPUs (AMD EPYC, Intel Xeon).", "rev-vdW-DF2 single point on a slab in our DFT code, with a search for lower electronic states, 2 runs (120 to 152 atoms): 715 to 928 s each on 32 vCPUs (AMD EPYC, Intel Xeon).", "r²SCAN+rVV10 single point on a slab in our DFT code, with a search for lower electronic states, 2 runs (120 to 152 atoms): 899 to 1,679 s each on 16 vCPUs (Intel Xeon).", "optB88-vdW single point on a slab in our DFT code, with a search for lower electronic states, 2 runs (120 to 152 atoms): 219 to 343 s each on 16 vCPUs (AMD EPYC, Intel Xeon).", "RPBE single point on a slab in our DFT code, with a search for lower electronic states, 2 runs (120 to 152 atoms): 162 to 218 s each on 16 vCPUs (AMD EPYC, Intel Xeon).", "rev-vdW-DF2 single point on a slab in our DFT code, with a search for lower electronic states (120 atoms): 70 s on 16 vCPUs (AMD EPYC).", "searches for saddles and their ends with a learned potential, and not DFT (152 atoms): 27 s on one shared H100.", "rev-vdW-DF2 force constants of an adsorbate by finite differences in our DFT code, 6 runs (152 atoms): 2,662 to 5,041 s each on 16 vCPUs (Intel Xeon)."]}